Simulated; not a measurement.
{"formula": "Ba3Sr4(BO3)3F5", "space_group": "P6_3mc", "property": "spin–orbit splittings at the band edges", "method": {"name": "r²SCAN with spin–orbit coupling", "program": "dft", "known_error": "In our tests on 11 semiconductors with no atom heavier than tellurium, r²SCAN's split-off energies were typically 5% under the measured ones (in Carrier and Wei, arXiv:cond-mat/0403409), while its gaps are usually too narrow, and its spin splittings have had only one test against measurement (Sakano et al., arXiv:1205.3005)."}, "notes": ["The bands, and so the gap, were made self-consistent with spin–orbit coupling, with no atom moved.", "The remaining notes are on the crystal's structure and ground state.", "A crystal with this formula and space group has been made, but this one began from another, predicted structure, and needn't have the same arrangement of atoms.", "The gap in r²SCAN is typically 20 to 30% too narrow, by our tests."], "structure": {"cell": {"a": 10.731, "c": 7.049}, "sites": [["Ba", "6c", 0.1409, 0.8591, 0], ["Sr", "2b", "1/3", "2/3", 0.2306], ["Sr", "6c", 0.4642, 0.5358, 0.6582], ["B", "6c", 0.1889, 0.8111, 0.4383], ["O", "6c", 0.1657, 0.8343, 0.6241], ["O", "12d", 0.0906, 0.402, 0.3444], ["F", "2a", 0, 0, 0.3994], ["F", "2b", "1/3", "2/3", 0.579], ["F", "6c", 0.4223, 0.5777, 0.9831]], "relaxed_in": "r²SCAN", "starting_structure": "a calculated one from the Materials Project"}, "values": {"r²SCAN_gap_without_the_coupling_eV": 5.05, "r²SCAN_gap_with_the_coupling_eV": 5.05, "valence_top_at": "M", "conduction_bottom_at": "Γ", "valence_spin_splitting_meV": 0, "valence_spin_splitting_coefficient_α_eV_Å": "under 0.05", "conduction_spin_splitting_meV": 0, "conduction_spin_splitting_coefficient_α_eV_Å": "under 0.05"}, "ground_state": {"method": "r²SCAN", "program": "dft", "energy_above_hull_meV_per_atom": 0, "magnetic_order": "none"}, "notes_on_the_results": {"notes": ["Without the coupling, neither edge is a threefold level that lies clear of the other bands, so no split-off energy is given.", "Spins at the valence edge: the band's two branches lie within 1 meV of each other. Near M they have no splitting that is linear in k, or one with a coefficient under 0.05 eV Å. The fit gives about 0.006, which is too small to be resolved here.", "Spins at the conduction edge: the band's two branches lie within 1 meV of each other. Near Γ they have no splitting that is linear in k, or one with a coefficient under 0.05 eV Å. The fit gives about 0.023, which is too small to be resolved here."]}, "run_times": {"this_property": ["r²SCAN+SOC single point with band energies (48 atoms, 36 k-points, with a search for the band edges over many further k-points): 3.1 min on 16 vCPUs (AMD EPYC)."]}}